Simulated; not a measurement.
{"formula": "ErPtSn", "space_group": "P-62m", "property": "Bader charges", "method": {"name": "r²SCAN, with Bader's analysis of the density", "program": "our DFT code", "known_error": "In our tests on ten compounds of lanthanides with 4f in the core, our DFT code's charge on the lanthanide was 0.03 to 0.08 e higher than VASP's, and no other element's differed by more."}, "notes": ["Sites are numbered by element in the order of the structure's list, and are given only where an element's atoms differ by 0.05 e or more.", "A Bader charge is not an oxidation state: in a salt it's usually smaller, and in an alloy it also counts how the atoms share the space.", "Our own script averages the atoms' charges, and gives any maximum of the density on a bond between two like atoms of a non-metal or metalloid to those atoms.", "Electrons between the atoms, as in an electride, count as an atom's unless the density has a maximum there.", "The values leave out spin–orbit coupling.", "The remaining notes are on the crystal's structure and ground state.", "Er is calculated as trivalent, with its 4f electrons held in the core, so their moment and levels are left out. Its PAW file is pslibrary's, regenerated with an added f projector that was set by agreement with VASP.", "The ground state's values with spin–orbit coupling are our DFT code's without it, plus the changes that VASP finds in r²SCAN, since our DFT code can't add it with our PAW files that hold 4f electrons in the core."], "caution": "The crystal's structure or ground state is in some doubt; see the notes after the results.", "structure": {"cell": {"a": 7.437, "c": 3.973}, "sites": [["Er", "3f", 0.4046, 0, 0], ["Pt", "1a", 0, 0, 0], ["Pt", "2d", "1/3", "2/3", 0.5], ["Sn", "3g", 0.74, 0, 0.5]], "relaxed_in": "r²SCAN", "starting_structure": "a calculated one from the Materials Project"}, "values": {"mean_charges_e": {"Er": 1.68, "Pt": -1.76, "Sn": 0.08}, "charges_of_unlike_sites_e": {"Pt1": -1.6, "Pt2": -1.84}, "mean_basin_volumes_Å3": {"Er": 15.5, "Pt": 26.2, "Sn": 21.7}}, "ground_state": {"method": "r²SCAN", "program": "our DFT code", "energy_above_hull_meV_per_atom": 0, "magnetic_order_without_4f_moments": "none"}, "notes_on_the_results": {"notes": ["The remaining notes are on the crystal's structure and ground state.", "Learned potentials relaxed some other structures of this formula and put them higher, and DFT didn't calculate them, so one may still be lower."]}, "run_times": {"this_property": ["Our DFT code, r²SCAN single point with Bader charges (9 atoms, 637 k-points): 37 s on 4 vCPUs (AMD EPYC)."]}}